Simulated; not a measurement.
{"formula": "LaCuOTe", "space_group": "P4/nmm", "property": "a calculation that gave no result", "of": "the paramagnet's gap, local moments and mass enhancement, from its d electrons' repulsion", "method": {"name": "DFT+DMFT, starting from the crystal as relaxed in r²SCAN", "program": "Quantum ESPRESSO 7.5", "settings": {"double_counting": "fixed", "kelvin": 600, "anion_u": true}, "in_general": "Dynamical mean-field theory solves open d shells' density–density repulsion by quantum Monte Carlo, without magnetic order, spin–orbit coupling or correlations between atoms. It starts from DFT, with a fixed U lowering anions' p levels. U is from linear response (±0.5 eV), and J 70% of the atom's. Gaps are mostly within 1 eV of measurement (Fe₂O₃'s is nearly doubled), γ within about threefold. Some Mott insulators stay metallic. Its bands are r²SCAN's, or PBEsol's if that loop fails, lets a d count run away or loses a high spin. In our tests its gaps on r²SCAN's and PBEsol's bands differed by up to about 0.8 eV, either way. On r²SCAN's its γ was lower in 9 of 10 metals, typically by 15%, and so further below measurement in 8. On r²SCAN's bands over a third of the high-spin oxides of Mn, Fe and Co didn't settle, and so got no values. On PBEsol's, the fluoride MnF₂'s gap is 2 to 4 eV too narrow. Quantum ESPRESSO gives the bands and U. TRIQS gives the orbitals and lattice sums, and w2dynamics the Monte Carlo, which TRIQS repeats. Our own scripts run the loop, fit the self-energy, and derive gaps, masses and γ."}, "notes": ["Its times may leave out other runs that it had begun."], "structure": {"origin_choice": 2, "cell": {"a": 4.178, "c": 9.376}, "sites": [["La", "2c", 0.25, 0.25, 0.3737], ["Cu", "2a", 0.75, 0.25, 0], ["O", "2b", 0.75, 0.25, 0.5], ["Te", "2c", 0.25, 0.25, 0.8266]], "relaxed_in": "r²SCAN", "starting_structure": "a calculated one from the Materials Project"}, "notes_on_the_results": {"notes": ["In PBEsol without spin, the d shell of Cu has under 0.25 states in the nearest 1.5 eV of the filled bands or of the empty ones. That is this method's cut-off, so it finds no open shell to correlate."]}, "run_times": {"this_calculation": ["Quantum ESPRESSO, PBEsol ground state with its orbital projections (8 atoms): 23 s on 16 vCPUs (AMD EPYC)."]}}